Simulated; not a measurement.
{"material": "amorphous Al₇₂Hf₁₂Zr₉Y₇ oxide", "family": "amorphous high-κ oxides", "design": {"base": "Al", "second": "Hf", "second_percent": 12, "third": "Y", "third_percent": 7, "fourth": "Zr", "fourth_percent": 9, "nitrogen": 0}, "nominal_atomic_percent": {"Al": 27.64, "Hf": 4.61, "O": 61.61, "Y": 2.69, "Zr": 3.45}, "method": "One cell of this glass, which learned potentials quenched from the melt and DFT then relaxed. One cell's values scatter about the glass's. Springs kept the hot anions from pairing. So fast a quench leaves more disorder than a real glass has, and the composition may really crystallise or unmix. VASP then calculated the cells in r²SCAN+rVV10 at one k-point, without spin. A learned potential proposes how the ions follow a strain or a field, and directions in which it slides are pinned. That can leave one cell's modulus a fifth too high. The moduli are Voigt's averages, an upper bound. Neighbours are counted within 1.32 times the cation's usual distance to its three nearest anions, and their means are over the cations. The mean bond length averages each kind of bond's median. The formation energy is from the elements' crystals and molecules, with no correction. The electrons' responses are plain r²SCAN's. The spectrum is of independent electrons on a finer mesh, with the empty bands raised by HSE06's shift. Tauc's line is fitted where α is 30,000 to 200,000 per cm, and no gap is given where it ends well below the cells' lowest transitions. The index is at 633 nm, from ε∞ in a finite field, with that spectrum's dispersion.", "check_against_measurements": {"summary": "Against measurements on dense films and bulk glasses of oxides and oxynitrides, this method's mean error, and its root-mean-square error in a change, were: density 1% low and 5% (45 cases); Young's modulus 18% low and 21% (29 cases); index 1% high and 3% (34 cases); dielectric constant κ 3% low and 37% (76 cases); Tauc gap 13% low and 23% (31 cases, and 1 with no value). Over amorphous materials of all sorts, they were 1% high and 2% for 50 bond lengths, and 1% high and 13% for 53 coordination numbers. No formation energy or thermal conductivity was compared.", "properties": {"density": {"bar": "met", "least_change_taken_as_resolved": "12%"}, "Young's modulus": {"bar": "missed, with an error in a change of 21% (23% among films), against a bar of 11% and 64% for predicting no change", "least_change_taken_as_resolved": "26%"}, "refractive index": {"bar": "missed, with an error in a change of 4.1% among films, against a bar of 3.5% and 19% for predicting no change", "least_change_taken_as_resolved": "7%"}, "dielectric constant κ": {"bar": "missed, with an error in a change of 37% (45% among films), against a bar of 15% and 90% for predicting no change", "least_change_taken_as_resolved": "57%"}, "Tauc gap": {"bar": "missed, with an error in a change of 23%, against a bar of 9% and 39% for predicting no change", "least_change_taken_as_resolved": "26%"}, "mean bond length": {"bar": "missed, with an error in a change of 2.7% among films, against a bar of 2% and 22% for predicting no change", "least_change_taken_as_resolved": "4%"}, "mean coordination number": {"bar": "missed, with an error in a change of 13% (15% among films), against a bar of 10% and 69% for predicting no change", "least_change_taken_as_resolved": "17%"}}}, "atoms_in_the_cell": {"Al": 27, "Hf": 5, "O": 61, "Y": 3, "Zr": 3}, "density_g_per_cm3": 4.602, "youngs_modulus_gpa": 159.092, "mean_coordination": 5.158, "mean_bond_length_angstrom": 1.938, "formation_energy_ev_per_atom": -3.377, "static_dielectric_constant": 12.02, "refractive_index": 1.815, "tauc_gap_ev": 5.744, "bulk_modulus_gpa": 131.527, "shear_modulus_gpa": 61.264, "electronic_dielectric_constant": 3.227, "hse06_gap_between_levels_at_gamma_ev": 5.623, "failures": [], "structure_from_the_learned_potential": {"cubic_cell_side_angstrom": 10.434, "positions_angstrom": {"Al": [[7.123, 8.714, 5.013], [2.056, 10.069, 4.508], [0.674, 2.131, 0.681], [4.733, 10.364, 4.128], [5.408, 8.443, 1.843], [5.586, 6.388, 4.331], [3.139, 1.352, 6.755], [6.139, 4.748, 6.395], [9.136, 4.078, 3.681], [8.6, 6.713, 5.795], [6.365, 3.006, 4.129], [1.698, 5.134, 3.761], [1.102, 6.958, 5.726], [5.916, 2.233, 7.66], [7.192, 9.446, 7.739], [6.644, 0.758, 10.123], [7.449, 0.31, 2.603], [10.231, 4.031, 9.476], [0.324, 1.494, 3.641], [10.247, 7.477, 8.594], [7.888, 5.871, 8.657], [5.014, 5.064, 9.477], [8.141, 8.186, 0.486], [0.829, 9.745, 7.008], [4.923, 8.515, 9.697], [3.302, 2.59, 4.216], [2.731, 6.898, 9.075]], "Hf": [[8.335, 1.217, 5.737], [4.109, 8.305, 6.722], [0.2, 5.993, 1.167], [2.789, 7.691, 2.457], [9.672, 8.572, 3.076]], "O": [[2.852, 3.907, 3.201], [0.886, 8.017, 2.005], [1.986, 1.443, 4.178], [6.401, 8.121, 0.447], [1.012, 3.972, 0.385], [1.005, 3.765, 8.073], [5.871, 9.852, 2.781], [2.284, 5.844, 1.721], [3.269, 9.491, 3.394], [0.396, 10.146, 3.761], [9.791, 2.606, 4.713], [5.133, 4.206, 7.768], [0.094, 4.939, 2.971], [7.299, 5.944, 6.98], [2.489, 6.783, 7.243], [8.214, 9.776, 4.158], [2.581, 2.045, 0.811], [9.565, 2.438, 9.969], [6.736, 5.252, 9.726], [4.872, 7.132, 2.922], [5.46, 9.136, 5.245], [5.148, 10.309, 10.063], [9.191, 2.265, 7.3], [10.243, 2.107, 2.168], [8.992, 7.142, 1.663], [5.641, 8.695, 7.991], [6.708, 2.972, 6.102], [3.113, 4.947, 9.441], [7.959, 8.433, 6.533], [3.193, 8.763, 8.723], [4.803, 6.614, 5.932], [3.24, 2.882, 5.929], [1.685, 8.794, 5.827], [8.875, 4.972, 5.208], [9.965, 7.392, 4.665], [0.787, 0.629, 10.136], [6.71, 2.261, 9.215], [7.111, 1.396, 1.236], [5.639, 4.632, 4.626], [4.281, 1.551, 8.029], [6.852, 0.594, 6.961], [1.723, 0.731, 7.585], [1.009, 6.771, 9.715], [7.567, 3.846, 2.928], [7.947, 10.14, 9.252], [1.254, 4.93, 5.532], [4.989, 4.028, 0.577], [2.23, 6.777, 4.239], [10.176, 6.742, 6.988], [4.53, 6.796, 9.318], [9.144, 4.727, 8.249], [8.618, 7.4, 9.318], [3.527, 0.029, 5.668], [9.784, 0.062, 6.488], [7.234, 7.068, 4.435], [9.207, 4.943, 0.278], [7.372, 1.536, 3.962], [8.474, 9.566, 1.622], [0.148, 9.16, 8.481], [3.87, 8.457, 0.907], [4.854, 1.826, 3.925]], "Y": [[2.864, 4.564, 7.239], [3.014, 0.457, 9.662], [7.399, 3.574, 0.627]], "Zr": [[10.045, 3.973, 6.582], [9.75, 0.797, 8.757], [3.049, 3.998, 0.97]]}}, "structure_relaxed_by_dft": {"cubic_cell_side_angstrom": 10.422, "positions_angstrom": {"Al": [[7.11, 8.702, 4.997], [2.057, 10.06, 4.516], [0.674, 2.126, 0.681], [4.729, 10.352, 4.13], [5.394, 8.45, 1.832], [5.583, 6.379, 4.298], [3.137, 1.341, 6.766], [6.075, 4.808, 6.374], [9.134, 4.07, 3.68], [8.598, 6.705, 5.792], [6.363, 3.009, 4.131], [1.709, 5.141, 3.746], [1.103, 6.947, 5.714], [5.897, 2.273, 7.647], [7.182, 9.445, 7.716], [6.644, 0.773, 10.095], [7.44, 0.321, 2.598], [10.216, 4.025, 9.466], [0.326, 1.488, 3.641], [10.235, 7.466, 8.593], [7.88, 5.863, 8.644], [5.004, 5.058, 9.469], [8.122, 8.153, 0.494], [0.817, 9.724, 7.001], [4.927, 8.503, 9.672], [3.307, 2.588, 4.22], [2.727, 6.882, 9.062]], "Hf": [[8.316, 1.212, 5.733], [4.101, 8.275, 6.715], [0.197, 5.982, 1.17], [2.778, 7.694, 2.445], [9.654, 8.562, 3.071]], "O": [[2.857, 3.903, 3.204], [0.877, 8.01, 1.995], [1.985, 1.443, 4.191], [6.383, 8.104, 0.441], [1.016, 3.973, 0.384], [1.001, 3.742, 8.069], [5.866, 9.844, 2.783], [2.28, 5.835, 1.744], [3.266, 9.485, 3.391], [0.406, 10.127, 3.752], [9.78, 2.599, 4.713], [5.123, 4.203, 7.766], [0.102, 4.937, 2.972], [7.3, 5.941, 6.97], [2.493, 6.771, 7.223], [8.205, 9.768, 4.152], [2.577, 2.035, 0.83], [9.572, 2.428, 9.955], [6.725, 5.254, 9.713], [4.86, 7.132, 2.901], [5.438, 9.086, 5.227], [5.156, 10.296, 10.046], [9.166, 2.259, 7.299], [10.233, 2.113, 2.172], [8.971, 7.119, 1.673], [5.644, 8.673, 7.973], [6.678, 2.996, 6.089], [3.106, 4.94, 9.437], [7.952, 8.428, 6.514], [3.198, 8.755, 8.68], [4.845, 6.554, 5.944], [3.245, 2.869, 5.933], [1.69, 8.783, 5.825], [8.877, 4.968, 5.207], [9.961, 7.378, 4.652], [0.796, 0.616, 10.14], [6.704, 2.276, 9.197], [7.108, 1.396, 1.227], [5.618, 4.626, 4.587], [4.269, 1.568, 8.044], [6.817, 0.597, 6.936], [1.704, 0.729, 7.571], [1.012, 6.757, 9.706], [7.564, 3.848, 2.932], [7.936, 10.148, 9.222], [1.258, 4.931, 5.52], [4.982, 4.026, 0.581], [2.241, 6.782, 4.235], [10.171, 6.755, 6.979], [4.523, 6.789, 9.305], [9.145, 4.733, 8.239], [8.609, 7.39, 9.315], [3.537, 0.02, 5.68], [9.762, 0.052, 6.488], [7.234, 7.058, 4.418], [9.194, 4.936, 0.277], [7.367, 1.539, 3.958], [8.453, 9.546, 1.618], [0.158, 9.145, 8.484], [3.854, 8.466, 0.886], [4.85, 1.811, 3.923]], "Y": [[2.853, 4.546, 7.24], [3.013, 0.443, 9.677], [7.378, 3.584, 0.636]], "Zr": [[10.035, 3.953, 6.574], [9.75, 0.786, 8.75], [3.045, 3.986, 0.986]]}}, "run_times": ["melt and quench on the learned potential PET-MAD-S 1.6 (with VASP's single points, to correct its pressure), 6 runs (99 atoms): 2,781 to 7,304 s each on 4 vCPUs (AMD EPYC, Intel Xeon).", "r²SCAN+rVV10 relaxation in VASP, 6 runs (99 atoms): 201 to 516 s each on 16 vCPUs (AMD EPYC, Intel Xeon).", "r²SCAN response to a field in VASP, 4 runs (99 atoms): 895 to 1,602 s each on 16 vCPUs (AMD EPYC).", "r²SCAN+rVV10 force constants in VASP, 4 runs (99 atoms): 398 to 537 s each on 16 vCPUs (AMD EPYC, Intel Xeon).", "r²SCAN+rVV10 elastic constants in VASP, 5 runs (99 atoms): 406 to 761 s each on 16 vCPUs (AMD EPYC).", "HSE06 levels in VASP, 4 runs (99 atoms): 118 to 314 s each on 16 vCPUs (AMD EPYC, Intel Xeon).", "r²SCAN optical spectrum in VASP, 4 runs (99 atoms): 436 to 976 s each on 16 vCPUs (AMD EPYC, Intel Xeon).", "r²SCAN+rVV10 elastic constants in VASP, with no result: 739 s on 16 vCPUs (Intel Xeon)."]}